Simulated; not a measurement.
{"film": "amorphous In–Ga oxide (In:Ga = 2:1)", "defect": "an oxygen vacancy", "method": "Plane-wave PAW DFT in VASP 6.6.1, with the potentials In_d, Ga_d_GW, Zn, O and H, at 450 eV, in a periodic amorphous cell of about 72 metal atoms, made self-consistent at the one k-point (¼, ¼, ¼). Each run begins with a rough one in PBEsol, which in a charged cell gives a BRMIX warning, as it starts from neutral atoms. Every run is a single point at a structure that r²SCAN relaxed in our DFT code, in a cell that a learned potential had quenched. A defect's structure is a minimum from a search about one site. It needn't be the lowest there, nor its charge the stable one. The cell has one defect for about 100 O, and a uniform background cancels any charge. Its O are matched to the perfect film's by the least movement, which also names any vacant site, and a distance from the defect is from the nearest of that site and its H. The O K edge is the absorption of X-rays by one O's 1s electron, in the dipole approximation, as the mean of three polarisations. The cell is made self-consistent, without spin, with a whole 1s electron or half of one taken from that O and from the cell, in the meta-GGA r²SCAN or LAK. With that density held, the empty levels are found at four special k-points. A line's energy is its level, plus the cost in total energy of the whole hole in the same functional, plus one constant for each method, which puts crystalline ZnO's highest peak at 537.6 eV, the median of seven published spectra, which span 1.1 eV. Lines are Gaussians, 1 eV wide at half height, and there are no vibrations or excitations of a second electron. Everything is for 528 to 548 eV. The edge is where the cross-section first reaches 0.25 Mb, the mean energy is weighted by it, and a peak is a maximum that stands out by 3% of the highest. An initial-state shift is the depth of r²SCAN's 1s level with no hole, less the mean in the perfect cell. For that, the levels of the half of the atoms that lie furthest from the defect are aligned with the perfect cell's. The O is the hydroxyl's, or at a vacancy the one within 4 Å whose level the vacancy changes most, up or down. It's compared with the O at the same site of the perfect film. A film's spectrum would be the mean over all its O. In, Ga and Zn count as bonded to O within 2.65, 2.35 and 2.5 Å, and to H within 2.45, 2.2 and 2.25, and H to O within 1.3.", "film's_making": "The film is modelled by 8 cubic, periodic and stoichiometric cells of 180 atoms, with no surface and no hydrogen of their own. A learned potential cooled each from a melt, at 10 K/ps from 1,900 to 700 K, at no pressure. r²SCAN relaxed the cells to zero pressure, though a cube keeps a shear stress of about 1 GPa, and aged them: it put a vacancy (neutral, and +2) or a proton at each O, or a hydride beside each metal atom, relaxed, undid that and relaxed again, and kept any form that was over 0.04 eV lower with no O–O or metal–metal bond. A wider search can still find lower ones. A sputtered or ALD film isn't made so, and its structure may differ.", "known_errors": "At three sites in r²SCAN with a whole hole, a 3×3×3 mesh in place of the four k-points changed the cross-section by 1% on average, and moved the edge and peaks by at most 0.1 eV, though a faint peak can come or go. No larger cell was tried, and no second code has repeated a spectrum.", "lab_check": "Six measured peaks of crystalline β-Ga₂O₃, In₂O₃ and Mg(OH)₂ were compared with our nearest ones. On the scale that we had fixed beforehand, from the highest peaks of ZnO and MgO, r²SCAN's with a whole hole were 1.0 eV off on average, or 30% of the peaks' spacing, which misses our bar of 15%. That matched different peaks of MgO, so after seeing the spectra we set the scale here on ZnO alone. On it the miss is 0.5 eV (15%) with a whole hole in either functional, which is no fresh test. Half a hole does as well on the oxides, but gives no separate first peak in the hydroxide. The heights weren't checked, and we found no measured spectrum of a film like these or of a defect.", "series": "O K edges: oxygen vacancies in amorphous In–Ga oxide (In:Ga = 2:1)", "cell": {"name": "cell 4, site 80", "atoms_with_no_defect": "In48 Ga24 O108", "side_Å": 13.19, "film's_density_g/cm³": 6.44}, "charge": "0", "metals_about_the_vacant_site_in_the_perfect_film": "In2Ga", "atoms_within_4_Å_of_the_defect_or_described_below,_by_their_numbers_in_this_cell,_xyz_in_Å": "the vacant site: 0.00 0.00 0.00; In 17: 1.11 -0.62 1.09; In 33: -1.63 0.12 1.04; Ga 65: 0.51 1.58 -1.11; O 112: 1.95 0.40 -0.65; O 101: -1.27 1.85 -0.48; O 83: 0.84 -2.74 0.44; O 143: -2.90 -1.21 -0.07; O 160: 1.31 2.99 -0.18; O 78: -1.60 -1.84 2.18; O 107: 2.21 1.34 2.01; O 129: 0.41 1.56 -2.90; In 14: -1.88 -3.00 0.52; O 121: -0.72 2.78 2.23; O 165: -2.48 0.35 -2.80; In 7: 3.16 2.06 0.21; O 128: 2.42 -1.31 2.69; O 178: -3.11 1.09 2.14; In 23: -2.94 -1.58 -2.10; O 81: 1.55 -2.77 -2.37; Ga 51: 2.30 -3.20 -0.72", "about_this_form": ["In r²SCAN this form's highest filled level lies 0.3 to 0.7 eV under the conduction edge. ", "The perfect film here is a lower form of the cell, to which the search for this defect led."], "O": "atom 78", "is": "the most changed O within 4 Å", "neighbours_(and_how_many_O_each_metal_has)": "Ga at 1.79 Å (4 O), In at 2.04 Å (5 O), In at 2.27 Å (4 O)", "from_the_defect_Å": 3.27, "in_the_perfect_film": "Ga at 1.82 Å (4 O), In at 2.07 Å (6 O), In at 2.19 Å (5 O)", "moved_from_there_Å": 0.24, "initial-state_shift_in_r²SCAN_eV": -0.51, "of_which_the_change_from_the_perfect_film_eV": -0.34, "absorption_in_the_perfect_film": {"cross-section_in_Mb_at_every_0.5_eV_from_528_eV": {"r²SCAN, whole hole": "0.00 0.00 0.00 0.00 0.00 0.01 0.03 0.09 0.20 0.44 0.90 1.23 1.11 0.79 0.63 0.68 0.74 0.69 0.61 0.61 0.66 0.73 0.71 0.61 0.56 0.52 0.44 0.38 0.36 0.37 0.39 0.42 0.46 0.42 0.34 0.31 0.30 0.31 0.34 0.36 0.37", "r²SCAN, half a hole": "0.00 0.00 0.00 0.00 0.01 0.03 0.07 0.12 0.20 0.39 0.72 1.07 1.13 0.87 0.75 0.85 0.87 0.76 0.69 0.72 0.83 0.92 0.89 0.83 0.78 0.67 0.55 0.48 0.45 0.44 0.45 0.51 0.54 0.49 0.42 0.36 0.36 0.38 0.38 0.38 0.40", "LAK, whole hole": "0.00 0.00 0.00 0.00 0.00 0.01 0.03 0.10 0.23 0.51 0.98 1.22 1.04 0.75 0.60 0.65 0.70 0.65 0.60 0.60 0.64 0.69 0.67 0.59 0.55 0.51 0.44 0.38 0.35 0.37 0.39 0.42 0.44 0.39 0.32 0.29 0.29 0.31 0.34 0.35 0.37"}, "peaks_in_eV_(and_Mb)": {"r²SCAN, whole hole": "533.6 (1.24), 536.0 (0.74), 538.7 (0.74), 544.0 (0.46)", "r²SCAN, half a hole": "533.8 (1.16), 535.8 (0.89), 538.6 (0.93), 543.9 (0.54)", "LAK, whole hole": "533.5 (1.22), 536.0 (0.70), 538.7 (0.69), 543.9 (0.44)"}, "edge_eV": {"r²SCAN, whole hole": 532.13, "r²SCAN, half a hole": 532.16, "LAK, whole hole": 532.05}, "mean_energy_eV": {"r²SCAN, whole hole": 538.52, "r²SCAN, half a hole": 538.78, "LAK, whole hole": 538.46}}, "absorption_with_the_defect": {"cross-section_in_Mb_at_every_0.5_eV_from_528_eV": {"r²SCAN, whole hole": "0.00 0.00 0.00 0.01 0.03 0.06 0.10 0.21 0.33 0.44 0.60 0.79 0.83 0.73 0.77 0.88 0.82 0.72 0.69 0.72 0.73 0.70 0.66 0.62 0.56 0.50 0.42 0.36 0.35 0.32 0.31 0.34 0.38 0.39 0.37 0.35 0.36 0.36 0.37 0.38 0.39", "r²SCAN, half a hole": "0.00 0.00 0.01 0.04 0.07 0.09 0.17 0.26 0.33 0.42 0.58 0.73 0.72 0.67 0.84 0.99 0.91 0.82 0.83 0.90 0.93 0.89 0.85 0.82 0.75 0.62 0.50 0.46 0.42 0.37 0.38 0.42 0.46 0.46 0.43 0.42 0.41 0.40 0.41 0.42 0.40", "LAK, whole hole": "0.00 0.00 0.00 0.01 0.03 0.06 0.11 0.23 0.35 0.45 0.62 0.81 0.80 0.70 0.76 0.84 0.77 0.70 0.68 0.69 0.69 0.66 0.62 0.59 0.54 0.47 0.40 0.34 0.33 0.32 0.31 0.33 0.37 0.39 0.36 0.35 0.35 0.36 0.36 0.38 0.38"}, "peaks_in_eV_(and_Mb)": {"r²SCAN, whole hole": "533.8 (0.84), 535.5 (0.88), 537.8 (0.73), 544.4 (0.39)", "r²SCAN, half a hole": "533.7 (0.75), 535.5 (0.99), 537.9 (0.93), 544.2 (0.46)", "LAK, whole hole": "533.7 (0.84), 535.5 (0.84), 544.4 (0.39)"}, "edge_eV": {"r²SCAN, whole hole": 531.66, "r²SCAN, half a hole": 531.45, "LAK, whole hole": 531.58}, "mean_energy_eV": {"r²SCAN, whole hole": 538.58, "r²SCAN, half a hole": 538.74, "LAK, whole hole": 538.53}}, "change_from_the_perfect_film_eV": {"edge": {"r²SCAN, whole hole": -0.48, "r²SCAN, half a hole": -0.71, "LAK, whole hole": -0.47}, "mean energy": {"r²SCAN, whole hole": 0.06, "r²SCAN, half a hole": -0.04, "LAK, whole hole": 0.07}}, "run_times": ["r²SCAN ground state, with core levels and field gradients, in VASP, 2 runs (179 to 180 atoms): 457 to 883 s each on 16 vCPUs (AMD EPYC, Intel Xeon).", "r²SCAN single point with a core hole, and its absorption at that density, in VASP, 2 runs (179 to 180 atoms): 2,515 to 2,565 s each on 16 vCPUs (Intel Xeon).", "r²SCAN single point with half a core hole, and its absorption at that density, in VASP, 2 runs (179 to 180 atoms): 2,659 to 3,698 s each on 16 vCPUs (AMD EPYC).", "LAK single point with a core hole, and its absorption at that density, in VASP, 2 runs (179 to 180 atoms): 2,739 to 2,827 s each on 16 vCPUs (AMD EPYC, Intel Xeon).", "LAK ground state, with core levels and field gradients, in VASP, 2 runs (179 to 180 atoms): 655 to 893 s each on 16 vCPUs (AMD EPYC, Intel Xeon)."]}